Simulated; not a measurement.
{"formula": "CaMg6Ga2", "space_group": "P4/mmm", "property": "plasma frequency and Fermi velocity", "method": {"name": "r²SCAN", "program": "The DFT code and BoltzTraP2 26.3.1", "known_error": "In our tests on 28 metals, its plasma frequencies missed the measured ones by 13% in the median and were mostly too high, most of all in the magnets Fe and FeSn, at 1.7 and 2.6 times the measured."}, "notes": ["BoltzTraP2 interpolated the bands from 660 irreducible k-points. The sums over the Fermi surface are at 300 K, without spin–orbit coupling. The plasma frequency is Drude's, unscreened. All electrons are taken to have one mean free path λ, which isn't calculated. Correlations that make electrons heavier are left out."], "structure": {"cell": {"a": 4.454, "c": 10.294}, "sites": [["Ca", "1a", 0, 0, 0], ["Mg", "1b", 0, 0, 0.5], ["Mg", "1d", 0.5, 0.5, 0.5], ["Mg", "4i", 0, 0.5, 0.2772], ["Ga", "2h", 0.5, 0.5, 0.1189]], "relaxed_in": "r²SCAN", "starting_structure": "a calculated one from the Alexandria database"}, "values": {"plasma_frequency_eV": 5.31, "rms_fermi_velocity_1e5_m_per_s": 8.5, "resistivity_times_mean_free_path_1e-16_ohm_m2": 15.7, "lowest_plasma_frequency_eV": 4.72, "highest_plasma_frequency_eV": 5.58, "resistivity_times_mean_free_path_along_best_axis_1e-16_ohm_m2": 14.7, "resistivity_times_mean_free_path_along_worst_axis_1e-16_ohm_m2": 18.1}, "ground_state": {"method": "r²SCAN", "program": "dft", "energy_above_hull_meV_per_atom": 8, "magnetic_order": "none"}, "notes_on_the_results": {"notes": ["The plasma frequency is 5.58 eV in the ab plane and 4.72 along c, with a root mean square of 5.31. On their own k-mesh, these sums have 0.34 states per eV and atom at the Fermi level.", "The resistivity times λ is 14.7 × 10⁻¹⁶ Ω m² in the ab plane and 18.1 along c, with a harmonic mean of 15.7."]}, "run_times": {"this_property": ["r²SCAN single point with band energies (9 atoms, 256 k-points, bands at 50 k-points): 13 s on 4 vCPUs (AMD EPYC).", "r²SCAN single point with band energies, 6 runs (9 atoms, 256 k-points): from 8 s (bands at 115 k-points) to 12 s (bands at 320 k-points) on 16 vCPUs (AMD EPYC), summing to 64 s.", "BoltzTraP2, band interpolation and Boltzmann transport, 4 runs (9 atoms): from 13 s (8 bands, 50 irreducible k-points) to 26 s (9 bands, 660 irreducible k-points) on 4 vCPUs (AMD EPYC), summing to 81 s.", "Together these used 23 vCPU-minutes."]}}